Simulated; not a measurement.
{"formula": "La3RhPd2In2Sn", "space_group": "Amm2", "property": "optical response and colour of a metal", "method": {"name": "r²SCAN", "program": "dft", "known_error": "In our tests on 21 metals, its reflectance near 633 nm missed the measured one by 4 percentage points in the median, but by 19 to 28 in copper, TiN and AuAl₂, and in an earlier test by 38 in VN."}, "notes": ["The spectrum is that of independent particles, without local fields or spin–orbit coupling. The free electrons' damping isn't calculated, but taken as 0.1 eV. The transitions between bands are smeared by 0.1 eV, and their lifetimes, which would smooth peaks and dips, are left out.", "A reflectance is a flat surface's at normal incidence, and the colour is that of its mirror reflection in daylight. They and ε are means over polarisations. The film is free-standing and has that mean ε, and the sunlight is AM1.5G. The sphere is far smaller than the wavelength, and a value for a range is a mean over photon energy. The dip is the lowest clear local minimum from 390 to 750 nm, and its place is only rough.", "r²SCAN misplaces the f levels of La, so the transitions from or to them are unreliable.", "The lowest plasmon is taken as the first energy at which ε₁ rises through zero with an ε₂ under 2, or under 5 if that zero is sharp. The strongest peak of energy loss can lie far higher. Over 8 eV ε₁ often grazes zero, so the plasmon can be many eV wide, and another zero could have counted. Its energy hasn't been tested against measurement."], "values": {"unscreened_plasma_energy_of_free_electrons_eV": 3.08, "least_unscreened_plasma_energy_over_polarisations_eV": 3.0, "polarisation_of_plasmon_and_onset": "none, as they are those of the mean ε", "lowest_plasmon_eV": 12.37, "interband_onset_eV": null, "reflectance_percent": {"450 nm": 46, "550 nm": 48, "633 nm": 49, "650 nm": 51}, "permittivity_at_633_nm": {"ε1": 0.29, "ε2": 16}, "dip_in_reflectance": {"wavelength_nm": 420, "reflectance_percent": 43}, "interband_ε2": {"0.5 eV": 58, "0.75 eV": 38, "1 eV": 30, "1.25 eV": 26, "1.5 eV": 18, "2 eV": 15, "3 eV": 12, "5 eV": 7.7}, "colour_CIELAB": {"L*": 75, "a*": -2, "b*": 2, "C*": 3}, "sunlight_absorbed_by_an_opaque_piece_percent": 46, "daylight_through_a_10_nm_film_percent": 28, "width_of_hyperbolic_range_eV": 0.0, "absorption_of_a_small_sphere_in_water_um2_per_um3": {"400 to 700 nm": 17, "700 to 1350 nm": 6.3}, "mean_interband_ε2_from_800_to_2500_nm": 32}, "structure": {"cell": {"a": 4.319, "b": 13.123, "c": 7.57}, "sites": [["La", "2a", 0, 0, 0], ["La", "4d", 0, 0.2039, 0.3827], ["Rh", "2a", 0, 0, 0.5811], ["Pd", "4e", 0.5, 0.1658, 0.0906], ["In", "4e", 0.5, 0.1196, 0.7096], ["Sn", "2b", 0.5, 0, 0.3489]], "relaxed_in": "r²SCAN", "starting_structure": "a calculated one from the Open Quantum Materials Database"}, "ground_state": {"method": "r²SCAN", "program": "dft", "energy_above_hull_meV_per_atom": 8, "magnetic_order": "none"}, "notes_on_the_results": {"notes": ["The free electrons' plasma energy is 3.08 eV (3.2 along a, 3.0 along b and 3.0 along c). The mean ε₁ first rises through zero at 1.54 eV, but with an ε₂ of 18 that is too damped to count as a plasmon. The lowest zero that is sharp, or has little loss, is the plasmon at 12.37 eV.", "The mean ε₂ of the transitions between bands is already over 1 at 0.3 eV, the lowest energy that is looked at, so no onset is given. A clear window, in which it stays under 1 just above the plasmon, is looked for only where the plasmon lies under 5 eV.", "At 633 nm, by axis, ε is −1.3 + 16i along a, 1.2 + 13i along b and 0.91 + 17i along c. Depending on the polarisation, it reflects 52% along a, 46% along b and 50% along c, a contrast of 6 points.", "The absorption of a small sphere of it in water has no strong, clear peak between 0.5 and 5 eV, but rises to 68 μm² per μm³ by 5 eV. The sphere's plasmon needs ε₁ near −3.5 and a small ε₂.", "From 0.95 eV to 1.81 eV, ε₁ is negative for one polarisation and positive for another, and that is the widest of several such stretches. But to count as hyperbolic it has to be larger in size than ε₂ in both, and no such range is 0.05 eV wide. Within that stretch it comes nearest at 1.49 eV, where ε is 5.0 + 17i along a, −3.5 + 20i along b and −5.1 + 18i along c."]}, "run_times": {"this_property": ["r²SCAN single point with independent-particle optics (9 atoms, 300 k-points, 177 bands, k·p interpolation between the k-points): 3.7 min on 4 vCPUs (AMD EPYC)."]}}